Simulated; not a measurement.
{"formula": "BiSb3S6", "space_group": "P2_1/m", "property": "relaxed structure and formation energy", "method": {"name": "r²SCAN+rVV10", "program": "dft", "known_error": "On crystals of molecules or chains in our tests, it missed measured formation enthalpies by 0.07 eV per atom and volumes by 3% on average. Its competing phases and elements may have used any of our builds. Put on one zero, their energies agreed within 0.13 meV per atom in nine of ten, but about one magnetic run in fifty ended in another state."}, "notes": ["The values with spin–orbit coupling rest on a further run, with no atom moved. All the others leave it out. In our tests on four compounds of Pb, formation energies lay 0.12 eV per atom below measured enthalpies on average without the coupling, and 0.03 below with it.", "The hull is built from a list of measured and predicted phases of these elements, in the same method. Most of those were relaxed by a learned potential and then loosely by DFT, which in a few left the potential's cell as it was.", "Without spin–orbit coupling, which lowers free atoms of Tl, Pb, Bi and Po, the cohesive energy is too high.", "A label such as Sb1 counts that element's sites, in the structure's order.", "Our list of phases has no other structure of this formula, so none was compared.", "Without spin–orbit coupling, a narrow gap in r²SCAN+rVV10 of a compound of Sb, Te, Hg or Tl can be too wide as well as too narrow.", "With spin–orbit coupling a gap in r²SCAN+rVV10 is usually too narrow, so it needn't be nearer the real one than the gap without."], "structure": {"cell": {"a": 11.314, "b": 3.868, "c": 11.591, "beta": 100.21}, "sites": [["Bi", "2e", 0.1803, 0.25, 0.0144], ["Sb", "2e", 0.3419, 0.25, 0.4112], ["Sb", "2e", 0.5783, 0.25, 0.1589], ["Sb", "2e", 0.9665, 0.25, 0.6916], ["S", "2e", 0.1245, 0.25, 0.4525], ["S", "2e", 0.2715, 0.25, 0.7945], ["S", "2e", 0.62, 0.25, 0.4437], ["S", "2e", 0.6159, 0.25, 0.9572], ["S", "2e", 0.7844, 0.25, 0.7751], ["S", "2e", 0.9591, 0.25, 0.1152]], "relaxed_in": "r²SCAN+rVV10", "before_relaxation": {"source": "a calculated one from the Alexandria database", "space_group": "P2_1/m", "cell": {"a": 11.605, "b": 3.921, "c": 11.917, "beta": 104.01}, "sites": [["Bi", "2e", 0.18, 0.25, 0.0176], ["Sb", "2e", 0.3434, 0.25, 0.4201], ["Sb", "2e", 0.5905, 0.25, 0.1485], ["Sb", "2e", 0.9565, 0.25, 0.6958], ["S", "2e", 0.1274, 0.25, 0.4519], ["S", "2e", 0.2575, 0.25, 0.8049], ["S", "2e", 0.6089, 0.25, 0.4338], ["S", "2e", 0.6118, 0.25, 0.9463], ["S", "2e", 0.7757, 0.25, 0.7688], ["S", "2e", 0.9642, 0.25, 0.1103]]}}, "values": {"formation_energy_eV_per_atom": -0.331, "energy_above_hull_meV_per_atom": 22, "cohesive_energy_eV_per_atom": 3.27, "band_gap_eV": 0.98, "gap_is_direct": false, "least_direct_gap_eV": 1.08, "density_g_per_cm3": 5.1, "volume_Å3_per_atom": 24.96, "magnetic_order": "none", "formation_energy_with_spin_orbit_eV_per_atom": -0.289, "band_gap_with_spin_orbit_eV": 0.86, "least_direct_gap_with_spin_orbit_eV": 0.96, "dimensions_of_bonding": 1, "is_polar": false, "nearest_neighbours_Å": {"Sb–S": 2.43, "Bi–S": 2.77}, "neighbours": {"Bi": "8 S at 2.77 to 3.08 Å", "Sb1 and Sb2": "6 S (3 at 2.45 to 2.59 and 3 at 3.05 to 3.25 Å)", "Sb3": "5 S (1 at 2.43, 2 at 2.64 and 2 at 2.97 Å) [1 more S at 3.45 Å]", "S1": "3 Sb (1 at 2.59 and 2 at 2.64 Å)", "S2": "2 Sb at 2.57 Å (98° apart) and 1 Bi at 2.91 Å", "S3": "4 Sb (2 at 2.55, 1 at 3.10 and 1 at 3.25 Å, the nearest two 99° apart)", "S4 and S5": "3 Sb (1 at 2.43 to 2.45 and 2 at 3.05 to 3.06 Å) and 2 Bi at 2.98 to 3.08 Å", "S6": "3 Bi (2 at 2.77 and 1 at 2.94 Å) and 2 Sb at 2.97 Å"}, "shortest_distances_of_other_pairs_Å": {"Bi–Bi": 3.87, "Sb–Sb": 3.87}, "lowest_mixture_of_other_formulas": [{"formula": "Sb2S3", "space_group": "Pnma", "share_of_atoms": 0.75, "formation_energy_eV_per_atom": -0.319, "structure_is_from": "the Materials Project"}, {"formula": "Bi2S3", "space_group": "Pnma", "share_of_atoms": 0.25, "formation_energy_eV_per_atom": -0.454, "structure_is_from": "the Materials Project"}], "energy_above_that_mixture_meV_per_atom": 22}, "notes_on_the_results": {"notes": ["DFT reaches this structure both by itself and after a learned potential has taken the relaxation's first steps. No distortion of lower symmetry was looked for, except any that an order of spins or orbitals brings, so the crystal may be unstable against one.", "Through its 8 S, Bi shares faces with 2 Bi, edges with 2 Bi and 7 Sb, and corners with 6 Sb. Through its 6 S, Sb1 shares edges with 1 Bi and 6 Sb, and corners with 2 Bi and 3 Sb (Sb–S–Sb 85 to 130°). Through its 6 S, Sb2 shares edges with 3 Bi and 4 Sb, and corners with 2 Bi and 3 Sb (Sb–S–Sb 85 to 130°). Through its 5 S, Sb3 shares edges with 3 Bi and 4 Sb, and corners with 2 Bi.", "The strongest bonds, judged by their lengths, form chains, and the shortest contact between those is Sb–S at 3.05 Å.", "The formation energy is relative to rhombohedral Bi, rhombohedral Sb and orthorhombic S₈.", "No moments survive from a start with parallel spins.", "The band gap is indirect, from the zone-boundary point k = (0, 0, 0.5) to Γ. At their nearest, the two edges' k-points lie 0.28 Å⁻¹ apart. The least direct gap lies at a point near k = (0.14, 0, 0.09). Here k is in the reciprocal axes of the conventional cell."]}, "run_times": {"relaxation_and_ground_state": ["The learned potential PET-MAD, first guess at the structure, which DFT may not use (20 atoms): 13 s on 4 vCPUs (AMD EPYC).", "r²SCAN+rVV10 single point, 2 runs (20 atoms, 20 k-points, spin-polarised): 9 to 10 s each on 16 vCPUs (AMD EPYC).", "r²SCAN+rVV10 single point (20 atoms, 30 k-points): 12 s on 4 vCPUs (AMD EPYC).", "r²SCAN+rVV10 relaxation, 5 runs (20 atoms): from 11 s (16 k-points, 9 steps) to 17 s (40 k-points, 6 steps) on 16 vCPUs (AMD EPYC), summing to 67 s.", "r²SCAN+rVV10 single point with band energies, 3 runs (20 atoms, 48 k-points): from 9 s (bands at 11 k-points) to 22 s (bands at 101 k-points) on 16 vCPUs (AMD EPYC), summing to 43 s.", "r²SCAN+rVV10+SOC single point with band energies, 2 runs (20 atoms, 30 k-points): 23 s (bands at 14 k-points) and 31 s (with a search for the band edges over many further k-points) on 16 vCPUs (AMD EPYC).", "Together these used 50 vCPU-minutes."]}}